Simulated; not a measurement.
{"film": "Co", "face": "Co(0001)", "precursor": "CoCp(CO)2", "co_reactants": ["NH3"], "abbreviations": {"CpH": "cyclopentadiene, C5H6", "Cp": "cyclopentadienyl, C5H5"}, "about": "A calculated cycle of thermal atomic layer deposition (ALD), in growth on one face of the film itself, so it says nothing of nucleation on another material. Its values are calculated, and use a measurement only where they say so. The precursor and the process may never have been tried, and volatility wasn't calculated. * marks an adsorbed species, (g) a gas and (s) a solid. Formulas show which atoms are joined, and no multiple bonds.", "caveat": "In rev-vdW-DF2's tests of this slab with Cl, CO and an adatom, a finer k-mesh than the energies' moved an energy of adsorption by up to 0.02 eV (1.2%), a wider cell (where the site was the same) by 0.01 eV (0.7%), and more held layers by 0.02 eV (0.9%), where the percentages are of those energies' mean size. r²SCAN+rVV10 makes the clean slab a stronger magnet than rev-vdW-DF2 does (1.80 μB an atom against 1.67), and can stand apart on it: counted from CH₄ and H₂, it puts a C atom 0.67 eV higher, against at most 0.13 on the pure metals without spin.", "series": ["Thermal ALD on Co(0001) with NH3, in which the metal's precursor changes", "Thermal ALD on Co(0001) from CoCp(CO)2, in which the co-reactant changes", "Thermal ALD from CoCp(CO)2 and NH3, in which the film or its face changes"], "conditions": "CoCp(CO)2 at 10 Pa for 2 s, then NH3 at 100 Pa for 10 s, each followed by 5 s in vacuum.", "method": {"slab": "The slab was cut from the crystal at rev-vdW-DF2's lattice (a = 2.478, c = 4.003 Å), and is 6.0 Å thick, with its lowest 50% of atoms held. It's a magnet in rev-vdW-DF2, with up to 1.7 μB on an atom, and the learned potentials that proposed its structures take no spin.", "dft": "Plane-wave PAW DFT in our DFT code. Each adsorbed fragment and each step was calculated alone on a slab about 11 to 14 Å wide. Learned potentials proposed poses and paths, and rev-vdW-DF2 gave the structures and the adsorbates' harmonic vibrations. r²SCAN+rVV10, optB88-vdW and RPBE are single points on those. optB88-vdW is close kin to rev-vdW-DF2, so their agreement shows little. RPBE has no dispersion, and can leave a molecule unbound on those structures, which acts as a false barrier to its landing, so its kinetics means little for bulky precursors.", "network": "The steps were listed by rule: the loss of each ligand, the scissions of small fragments, chosen transfers of H and of ligands, and the ways to volatile products. A step outside that list may be faster. A metal complex or silane that any of our cycles doses is taken only in the pose in which it lands, even where a step makes it on the face. Some have a form that is lower by 0.2 to about 2 eV, so such a step can be far too slow. A larger ligand breaks down only by the one or two routes that a rough search with the learned potential PET-MAD found easiest, and takes H in one order. That choice matters: for one Ru precursor, adding other cycles' carbon fragments cut the growth 7 to 600 times, and the precursor's own deposition thousands of times.", "rates": "Harmonic transition-state theory, on the adsorbates' own modes less a saddle's lowest, with those under 50 cm⁻¹ raised to that, and ideal gases with their full entropy. There's no tunnelling, and equivalent paths count once. Diffusion and a molecule's landing in its adsorbed state are assumed to have no barrier. An atom joins or leaves a solid, with no barrier, as a bare adatom. On a flat face a lone one usually lies well above the solid, so the last ligand may leave more easily at a real step or island. A metal atom can also do so with one of the face's O, as at a kink, and in a further run with one halogen. Either can give etching, which may or may not be real. Where DFT's layers of a compound film's own elements, or of Al or Zn, gather into islands, atoms also pass straight between those and the solids, which can speed etching as well as growth, though a step's values are a lone adatom's. Other atoms first have to leave theirs.", "simulation": "Our own mean-field rate equations, with 15 sites a nm² and nothing fitted to measurements, ran from the clean face for up to 100 cycles. Residues can go on building up for thousands, so even a growth that isn't marked as still changing may later fall, or stop. By-products never return, one with a metal, Si or B but no C or H leaves no faster than its vapour pressure in that functional allows (where it isn't also a reactant, and the calculated solids and 100 Pa of O2 can make it up; RPBE's is often many powers of ten above the others', and can give false etching), and the face keeps its structure. In a cycle, residues stay on top and block the face, and a solid that their chemical potentials favour is only noted. The precursor was also run by itself, on the steps that all its cycles on this face share, and once more with its metal's carbides, nitrides, oxides and phosphides free to grow and one atomic layer of the film within reach. Any carbon of its own can also become graphite, with no barrier, in a third such run, and in no other. In those three its own O, and its N except on a nitride, are crowded as its other fragments are. No other solid has a surface of its own, so the model can miss the growth of an oxide that ends a real window. The cycles ended sooner only where they repeated exactly, or were very slow to integrate. Any others are marked as still changing if their deposit varied by over 5% plus 0.005 atoms a nm² in the last 30, unless they swing. A swing's mean can depend on the time steps. Bare foreign adatoms that are under 1e-20 a site name no solid, unless the face also holds islands of them, or bare carbon chains.", "crowding": "A fragment's binding weakens as in DFT's layers of it, or of one with the same two or more atoms other than H, and steeply beyond the densest, which a small cell can make too sharp for a large ligand. Any other, and NH3, is raised by the layer's spreading pressure times its van der Waals footprint, and if it's volatile by at most its binding. Any attraction in DFT's layers is left out, unless single atoms gather into islands. A gas with a calculated vapour pressure counts as volatile above 1e-4 Pa, a sharp switch that can itself start or stop the growth. Only this cycle's own layers lend their curves, so another cycle on this face may crowd the same fragment differently. A molecule that may lie on top of the layer takes almost no room, so one that evaporates slowly can pile up past a layer. A metal complex's saddle is raised as its reactants are, and any other by the mean of its two sides. There are no hydrogen bonds between unlike species, so NH3 and H2O are hindered too much. In 5678 of our rev-vdW-DF2 calculations of a fragment or a saddle in a layer of another, made after this rule was chosen, the mean rise was 0.52 eV, and 0.80 eV by this rule, whose mean error was 0.50 eV (77% of the rises' mean size). 40% of those layers were of O, CO, Cl or F, and 75% on pure metals. A full layer can jam, since a step's products need their whole size in it, which can give a false lack of growth. Growth can be very sensitive to those sizes: making one residue 7% smaller cut one cycle's a hundredfold, and giving fragments that differ only in H their own sizes, in place of one, moved some onsets by over 200 K, in several functionals alike. The model also assumes that H crowds only H, that bare metal atoms crowd only each other, that a co-reactant's own O, N, halogen, Si, B, Al or Zn species crowd only each other (but for O beside a halide or oxide precursor), and that all the rest crowd each other. In DFT's layers those groups do crowd each other. The assumption stands in for a real layer's defects and for reactions on top of it, so the groups' amounts can add up to more than a real face holds. One further run has a single group. Where a layer was calculated in two cells, and its lone fragment binds more strongly in the wider one than in the narrower, that gain is left out, as is any smaller repulsion."}, "checks_against_measurements": ["This model missed our pass mark against published processes (70% of each outcome right, and temperatures within 50 K, better than guessing their median and 75% in order). So did an earlier version, whose cases guided its changes. It ran at its own doses, on flat faces, and is fitted to no case, but wasn't built blind to any. Growth counted, self-limited or not, at any temperature that the paper tried, unless one foreign solid stayed favoured. The figures are rev-vdW-DF2's. Its new cases are too few for a pass. Of 6 processes that grew the metal, it grew it in 3, but all of those are just old cases with one more dose. In 6 that grew an oxide or a nitride, it grew no metal, but nothing else either. For 7 precursors, its temperatures of decomposition were a mean 219 K from the published ones (42% of the absolute temperature; +162 K with its sign), or 120 K (23%; +40 K) if their carbon can become graphite, against 85 K for guessing their median. Many of the published ones are only upper bounds, and one is disputed. On the old cases, which are no test of the changes, it grew the metal in 19 of the 24 that did (RPBE in 4, and rev-vdW-DF2 in 2 if every adsorbate crowds every other), and wrongly in 3 of the 11 that didn't. It was off by 78 K (16%; +58 K) in 18 lowest reported temperatures of growth, against 47 K for guessing, and by 267 K (50%; +255 K) in 8 of decomposition, or 126 K (24%; +37 K) with graphite, against 86 K. Temperatures outside 50 to 650 °C count as those ends, and without graphite 9 of the 15 precursors didn't decompose below 650 °C. Most of the processes that grew the metal burn the ligands of Ru, Rh or Ir, and none confirms the model's growth from a chloride, or of a silicide or an aluminide.", "The model also missed our pass mark on published processes for Co, Cu, Ni, Pt, W and four nitrides, with no silicide or aluminide among them. They were listed beforehand, but the model was then changed after runs on closely related cycles, and a few weren't calculated. In rev-vdW-DF2 it grew the metal in 13 of 15 that did (7 if every adsorbate crowds every other, and 4 in RPBE), though two of those were only a Cu precursor's own decomposition. The count stayed at 13 until more of nitrogen's steps were added, which made it 14, but that came after these results had been seen, so the gain is no test. It grew the metal in just 2 of 12 more that had been set aside as poorer tests. It grew a conducting nitride in 2 of 10 that did, and only from 450 °C. Of 28 that gave an oxide, another nitride or nothing, it wrongly grew the conductor in 11 (4 with that crowding), and nothing in 14. With O₂ or O₃ as the only co-reactant, all 12 processes of Co, Cu, Ni and W really gave oxides, but it gave the metal in 7. It was off by a mean 122 K (23% of the absolute temperature; +89 K with its sign) in 11 lowest reported temperatures of growth, most of all on the nitrides, against 79 K for guessing their median. In 11 temperatures of decomposition, many only bounds and none on Cu or Ni, it was off by 264 K (51%; +264 K), or 135 K (26%; +84 K) with graphite, against 66 K. Those figures count as 650 °C the 2 that didn't grow below that, and the 7 that didn't decompose (1 with graphite).", "Against the tabulated enthalpies of 26 whole reactions of 12 precursors (halides, carbonyls and RuO₄), for each molecule of precursor, the mean absolute error was 1.57 eV (47% of the mean size) in rev-vdW-DF2, 1.59 (47%) in r²SCAN+rVV10, 1.94 (57%) in optB88-vdW and 1.76 (52%) in RPBE. Every one was too far uphill in every method, so the methods' spread doesn't show this error. VASP repeated three of them in all but RPBE, and was a further 0.05 to 0.36 eV uphill (2% to 13% of the error). In rev-vdW-DF2, 93 differences between them of over 0.3 eV (5.1 on average) were 15% off, and 95% had the right sign. So rev-vdW-DF2 missed our pass mark (0.5 eV and 15%). For 3 that burn two precursors' ligands, the mean absolute error was 5.53 eV (8.9% of the mean size) in rev-vdW-DF2, 4.46 (7.1%) in r²SCAN+rVV10, 5.67 (9.1%) in optB88-vdW and 4.88 (7.8%) in RPBE. So rev-vdW-DF2 missed our pass mark (the same).", "Against 15 barriers of small molecules on Ru, Rh, Ir and NiAl, derived from measurements (three are those of functionals that match molecular beams, one of them RPBE), the mean absolute error was 0.41 eV (46% of the mean size) in rev-vdW-DF2, 0.50 (55%) in r²SCAN+rVV10, 0.35 (39%) in optB88-vdW and 0.16 (18%) in RPBE. On average rev-vdW-DF2 put the 7 from the gas 0.56 eV (77%) too low, the 5 splittings on the surface 0.29 eV (31%) too low and the 3 recombinations 0.28 eV (22%) too high. In rev-vdW-DF2, 29 differences between them of over 0.2 eV (0.87 on average) were 58% off, and 86% had the right sign. So rev-vdW-DF2 missed our pass mark (0.2 eV and 25%, with differences under 50% off and 85% right in sign). RPBE met it. Trends between faces are barely tested. No measured case had a halogen, a precursor or a large ligand, or was on Mo or a silicide.", "Against 9 binding energies of H, O and small molecules on Ru, Rh and Ir, derived from measurements, the mean absolute error was 0.33 eV (29% of the mean size) in rev-vdW-DF2, 0.49 (43%) in r²SCAN+rVV10, 0.33 (29%) in optB88-vdW and 0.29 (25%) in RPBE. In rev-vdW-DF2, all of them were too strong. RPBE's error is mostly that of NH₃ and two alkanes, which it binds too weakly or not at all. In rev-vdW-DF2, 7 differences between them of over 0.2 eV (0.61 on average) were 25% off, and 100% had the right sign. So rev-vdW-DF2 missed our pass mark (0.2 eV and 25%, with differences under 50% off and 85% right in sign). Trends between faces are barely tested. No measured case had a halogen, a precursor or a large ligand, or was on Mo or a compound."], "this_network": {"fragments": 82, "steps": {"with a saddle": 115, "with no saddle on their lowest proposed path": 2, "with an estimated top": 4}, "layers": 18}, "how_steps_are_given": "Each functional's list is the reaction energy and the barrier (electronic, in eV), and log10 of the rate constant per second at 200, 300 and 400 °C. All are for the bare face, and count from reactants that lie apart, so crowding changes them. A rate is the constant times each reactant's coverage, and a landing's is for one site at its dose's pressure. The bonds and the prefactor are rev-vdW-DF2's, and the prefactor goes with the electronic barrier at 300 °C. The lists of fastest steps rank only scissions, chosen transfers and desorption, and not additions or most other reverse steps, which may be faster.", "cycle": {"simulation": "rev-vdW-DF2's at 350 °C", "outcome": "self-limited growth, with solid C favoured", "its last cycle's balance for each Co atom, to two figures, without traces but with side reactions, which an endless supply of gas can make huge": "CoCp(CO)2(g) + 6.1 NH3(g) → Co(s) + 0.049 C2H2(g) + 4.8 HCN(g) + 2 CO(g) + 9.2 H2(g) + 0.64 N2(g)", "route": "One closed route along that cycle's net flows, for one unit of Co. Others run beside it, so its net reaction needn't be the balance.", "net": {"reaction": "CoCp(CO)2(g) + 5 NH3(g) → Co(s) + 5 HCN(g) + 2 CO(g) + 15/2 H2(g)", "electronic energy, and free energy at 200, 300 and 400 °C with each gas at 1 bar, in eV": {"rev-vdW-DF2": [11.81, 4.44, 3.29, 2.12], "r²SCAN+rVV10": [12.85, 5.48, 4.33, 3.17], "optB88-vdW": [11.18, 3.82, 2.67, 1.5], "RPBE": [10.99, 3.62, 2.47, 1.3]}, "agreement": "The functionals agree on the sign at 300 °C, where they differ by up to 1.86 eV, or 58% of its mean size.", "by_other_methods": {"about": "Enthalpy at 298 K, partly from measurement. The gases and the solid's free atoms are in each method, in Gaussians, with rev-vdW-DF2's vibrations. The atoms condense by their elements' measured enthalpies of sublimation (CRC Handbook, 2000), and a compound forms from its elements in rev-vdW-DF2. It has no spin–orbit coupling, whose lowering of a heavy atom would put deposition further downhill. No rate or simulation uses it. Against the tabulated enthalpies of 12 reductions of gaseous halides and oxides by H₂, the mean absolute error was 0.46 eV (20% of the mean size) in ωB97M-V, 0.55 (23%) in ωB97M(2) and 0.35 (15%) in CCSD(T). So ωB97M-V missed our pass mark (0.5 eV and 15%). On the 26 reactions by which the slabs' methods were checked, the mean absolute error was 0.72 eV (21% of the mean size) in ωB97M-V, 0.85 (25%) in ωB97M(2) and 0.32 (9.4%) in CCSD(T). On the 3 that burn ligands, the mean absolute error was 1.68 eV (2.7% of the mean size) in ωB97M-V, 1.68 (2.7%) in ωB97M(2) and 0.32 (2.1%) in CCSD(T) (on the 1 that gave a value). No scored case had Rh or Ir. The double hybrid ωB97M(2) can break down on Ni and Co complexes: it gives 4.0 eV for Ni(CO)4 → Ni + 4 CO, over twice CCSD(T)'s 1.9. No scored case had Co.", "enthalpy_at_25_°C_eV": {"ωB97M-V": 8.38, "ωB97M(2)": 11.0}}}, "doses": [{"dose": "CoCp(CO)2", "sum": "CoCp(CO)2(g) → Co(s) + CCHCC* + 2 CO(g) + 2 H2(g) + C*", "steps": [{"step": "CoCp(CO)2(g) → CoCp(CO)2*", "rev-vdW-DF2": [-2.57, 0.0, 3.8, 3.7, 3.7], "r²SCAN+rVV10": [-2.7, 0.0, 3.8, 3.7, 3.7], "optB88-vdW": [-2.45, 0.0, 3.8, 3.7, 3.7], "RPBE": [-0.46, 0.0, 2.6, 1.9, 1.4]}, {"step": "CoCp(CO)2* → CoCp(CO)* + CO*", "rev-vdW-DF2": [-0.28, 0.16, 11.4, 11.7, 11.9], "r²SCAN+rVV10": [-0.15, 0.21, 10.9, 11.3, 11.5], "optB88-vdW": [-0.33, 0.13, 11.7, 12.0, 12.1], "RPBE": [-0.56, 0.12, 11.9, 12.1, 12.2], "bonds_at_the_saddle": "Co–C 2.24 Å", "log10_prefactor": 13.1}, {"step": "CoCp(CO)* → Co(Cp)* + CO*", "rev-vdW-DF2": [0.2, 0.35, 9.2, 9.9, 10.4], "r²SCAN+rVV10": [0.2, 0.41, 8.5, 9.3, 9.9], "optB88-vdW": [0.16, 0.29, 9.8, 10.4, 10.8], "RPBE": [0.03, 0.27, 10.1, 10.6, 11.0], "bonds_at_the_saddle": "Co–C 2.51 Å", "log10_prefactor": 13.0}, {"step": "Co(Cp)* → Co* + (Cp)*", "rev-vdW-DF2": [0.11, 0.52, 7.3, 8.1, 8.6], "r²SCAN+rVV10": [0.1, 0.55, 7.0, 7.9, 8.5], "optB88-vdW": [0.24, 0.66, 5.8, 6.9, 7.6], "RPBE": [0.72, -0.3, 1.8, 3.3], "bonds_at_the_saddle": "Co–C 2.63 Å", "log10_prefactor": 12.6}, {"step": "(Cp)* → CHCHCHCHCH*", "rev-vdW-DF2": [0.26, 0.79, 4.8, 6.2, 7.1], "r²SCAN+rVV10": [0.16, 0.94, 3.3, 4.9, 6.0], "optB88-vdW": [0.36, 0.86, 4.1, 5.6, 6.6], "RPBE": [0.47, 0.93, 3.3, 4.9, 6.1], "bonds_at_the_saddle": "C–C 2.02 Å", "log10_prefactor": 13.1}, {"step": "CHCHCHCHCH* → CHCHCHCHC* + H*", "rev-vdW-DF2": [-0.18, 0.32, 10.5, 11.0, 11.4], "r²SCAN+rVV10": [0.11, 0.69, 6.6, 7.8, 8.6], "optB88-vdW": [-0.21, 0.32, 10.5, 11.0, 11.4], "RPBE": [-0.18, 0.37, 10.0, 10.6, 11.0], "bonds_at_the_saddle": "C–H 1.63 Å", "log10_prefactor": 13.9}, {"step": "CHCHCHCHC* → CHCHCCHC* + H*", "rev-vdW-DF2": [0.07, 0.57, 8.5, 9.3, 9.9], "r²SCAN+rVV10": [0.12, 0.66, 7.5, 8.5, 9.2], "optB88-vdW": [0.15, 0.66, 7.5, 8.5, 9.2], "RPBE": [0.22, 0.74, 6.7, 7.8, 8.6], "bonds_at_the_saddle": "C–H 1.63 Å", "log10_prefactor": 14.3}, {"step": "CHCHCCHC* → CHCCHC* + CH*", "rev-vdW-DF2": [0.11, 1.13, 1.8, 3.9, 5.3], "r²SCAN+rVV10": [0.35, 1.35, -0.5, 1.9, 3.6], "optB88-vdW": [0.16, 1.21, 1.0, 3.2, 4.7], "RPBE": [0.17, 1.21, 0.9, 3.1, 4.7], "bonds_at_the_saddle": "C–C 1.97 Å", "log10_prefactor": 13.8}, {"step": "CHCCHC* → CCHCC* + H*", "rev-vdW-DF2": [0.37, 1.17, 2.4, 4.4, 5.8], "r²SCAN+rVV10": [0.25, 1.31, 0.9, 3.1, 4.7], "optB88-vdW": [0.38, 1.19, 2.2, 4.2, 5.6], "RPBE": [0.41, 1.26, 1.5, 3.6, 5.1], "bonds_at_the_saddle": "C–H 1.69 Å", "log10_prefactor": 14.7}, {"step": "CO* → CO(g)", "times": "2", "rev-vdW-DF2": [1.79, 1.79, -2.8, 0.4, 2.6], "r²SCAN+rVV10": [1.69, 1.69, -1.8, 1.2, 3.3], "optB88-vdW": [1.71, 1.71, -2.0, 1.0, 3.2], "RPBE": [1.22, 1.22, 3.2, 5.3, 6.8], "log10_prefactor": 16.1}, {"step": "CH* → C* + H*", "rev-vdW-DF2": [0.28, 1.03, 3.3, 5.1, 6.3], "r²SCAN+rVV10": [0.4, 1.22, 1.3, 3.4, 4.9], "optB88-vdW": [0.33, 1.09, 2.7, 4.5, 5.9], "RPBE": [0.44, 1.2, 1.6, 3.6, 5.1], "bonds_at_the_saddle": "C–H 1.66 Å", "log10_prefactor": 14.2}, {"step": "2 H* → H2*, with no saddle by assumption", "times": "2", "note": "Many starts of H2* fell apart as they relaxed on the learned potential PET-MAD, so the simulation lets it split and rejoin with no saddle, beside any path that has one. DFT didn't test that.", "reaction_energy_eV": {"rev-vdW-DF2": 0.81, "r²SCAN+rVV10": 0.94, "optB88-vdW": 0.78, "RPBE": 0.78}}, {"step": "H2* → H2(g)", "times": "2", "rev-vdW-DF2": [0.29, 0.29, 11.6, 12.0, 12.3], "r²SCAN+rVV10": [0.34, 0.34, 11.0, 11.6, 11.9], "optB88-vdW": [0.22, 0.22, 12.4, 12.7, 12.9], "RPBE": [0.02, 0.02, 13.0, 13.1, 13.1], "log10_prefactor": 14.6}, {"step": "Co* → Co(s)", "reaction_energy_eV": {"rev-vdW-DF2": -1.03, "r²SCAN+rVV10": -0.95, "optB88-vdW": -0.98, "RPBE": -0.94}}]}, {"dose": "NH3", "sum": "CCHCC* + 5 NH3(g) + C* → 5 HCN(g) + 11/2 H2(g)", "steps": [{"step": "CCHCC* → CHC* + C2*", "rev-vdW-DF2": [0.23, 1.18, 1.1, 3.3, 4.8], "r²SCAN+rVV10": [0.07, 1.17, 1.2, 3.4, 4.9], "optB88-vdW": [0.24, 1.2, 0.9, 3.1, 4.6], "RPBE": [0.28, 1.25, 0.4, 2.7, 4.3], "bonds_at_the_saddle": "C–C 1.99 Å", "log10_prefactor": 13.7}, {"step": "NH3(g) → NH3*", "times": "5", "rev-vdW-DF2": [-0.91, 0.0, 5.3, 5.2, 5.2], "r²SCAN+rVV10": [-0.98, 0.0, 5.3, 5.2, 5.2], "optB88-vdW": [-0.9, 0.0, 5.3, 5.2, 5.2], "RPBE": [-0.41, 0.0, 5.3, 5.2, 5.2]}, {"step": "CHC* → CH* + C*", "rev-vdW-DF2": [0.49, 1.36, -1.0, 1.4, 3.2], "r²SCAN+rVV10": [1.84, -6.2, -2.9, -0.5], "optB88-vdW": [0.47, 1.36, -1.1, 1.3, 3.1], "RPBE": [0.66, 1.48, -2.4, 0.3, 2.2], "bonds_at_the_saddle": "C–C 1.91 Å", "log10_prefactor": 13.3}, {"step": "C2* → 2 C*", "rev-vdW-DF2": [0.29, 1.45, -2.0, 0.7, 2.5], "r²SCAN+rVV10": [1.29, 2.15, -9.4, -5.5, -2.7], "optB88-vdW": [0.31, 1.49, -2.4, 0.3, 2.2], "RPBE": [0.58, 1.64, -4.0, -1.0, 1.1], "bonds_at_the_saddle": "C–C 1.90 Å", "log10_prefactor": 13.4}, {"step": "NH3* → NH2* + H*", "times": "5", "rev-vdW-DF2": [-0.07, 1.14, 2.2, 4.0, 5.3], "r²SCAN+rVV10": [-0.19, 1.14, 2.2, 4.0, 5.3], "optB88-vdW": [-0.04, 1.2, 1.5, 3.5, 4.8], "RPBE": [0.12, 1.34, 0.1, 2.3, 3.8], "bonds_at_the_saddle": "N–H 1.46 Å", "log10_prefactor": 14.0}, {"step": "NH2* → NH* + H*", "times": "5", "rev-vdW-DF2": [-0.47, 0.68, 7.5, 8.5, 9.1], "r²SCAN+rVV10": [-0.31, 0.76, 6.7, 7.8, 8.5], "optB88-vdW": [-0.42, 0.76, 6.6, 7.7, 8.5], "RPBE": [-0.29, 0.81, 6.1, 7.3, 8.1], "bonds_at_the_saddle": "N–H 1.35 Å", "log10_prefactor": 14.4}, {"step": "CH* → C* + H*", "values": "as above"}, {"step": "NH* → H* + N*", "times": "5", "rev-vdW-DF2": [0.06, 1.19, 2.1, 4.1, 5.5], "r²SCAN+rVV10": [0.38, 1.5, -1.3, 1.3, 3.1], "optB88-vdW": [0.1, 1.6, 3.6, 5.1], "RPBE": [0.2, 1.3, 0.8, 3.0, 4.6], "bonds_at_the_saddle": "N–H 1.49 Å", "log10_prefactor": 14.5}, {"step": "C* + N* → CN*", "times": "5", "rev-vdW-DF2": [-0.22, 1.63, -3.7, -0.7, 1.4], "r²SCAN+rVV10": [1.17, 1.2, 3.4, 4.9], "optB88-vdW": [-0.25, 1.64, -3.8, -0.8, 1.4], "RPBE": [-0.56, 1.47, -2.0, 0.7, 2.6], "bonds_at_the_saddle": "C–N 1.82 Å", "log10_prefactor": 13.6}, {"step": "CN* + H* → HCN*", "times": "5", "rev-vdW-DF2": [-0.03, 0.89, 4.2, 5.9, 7.0], "r²SCAN+rVV10": [0.04, 1.07, 2.4, 4.3, 5.7], "optB88-vdW": [-0.03, 0.91, 4.0, 5.7, 6.9], "RPBE": [-0.04, 0.91, 4.0, 5.7, 6.9], "bonds_at_the_saddle": "C–H 1.60 Å", "log10_prefactor": 13.7}, {"step": "HCN* → HCN(g)", "times": "5", "rev-vdW-DF2": [1.91, 1.91, -3.1, 0.4, 2.8], "r²SCAN+rVV10": [2.08, 2.08, -4.9, -1.1, 1.5], "optB88-vdW": [1.76, 1.76, -1.4, 1.7, 3.9], "RPBE": [1.01, 1.01, 6.5, 8.3, 9.5], "log10_prefactor": 17.2}, {"step": "2 H* → H2*, with no saddle by assumption", "times": "11/2", "values": "as above"}, {"step": "H2* → H2(g)", "times": "11/2", "values": "as above"}]}]}, "competing_reactions": {"fastest_steps_of_each_reactant_and_ligand": {"CoCp(CO)2*": [{"step": "CoCp(CO)2* → CoCp(CO)* + CO*", "values": "as above"}, {"step": "CoCp(CO)2* → Co(cyclo[CCHCHCHCH])(CO)2* + H*", "rev-vdW-DF2": [-0.09, 0.84, 5.9, 7.3, 8.2], "r²SCAN+rVV10": [-0.01, 0.93, 5.1, 6.5, 7.6], "optB88-vdW": [0.01, 0.95, 4.8, 6.3, 7.4], "RPBE": [0.47, 1.12, 3.0, 4.9, 6.1], "bonds_at_the_saddle": "C–H 1.59 Å", "log10_prefactor": 14.7}, {"step": "CoCp(CO)2* → Co(CO)2* + (Cp)*", "note": "Its top isn't a converged saddle, but is held where a learned potential's was.", "rev-vdW-DF2": [-0.07, 1.1, 3.2, 4.6], "r²SCAN+rVV10": [0.06, 1.29, 0.4, 2.6, 4.2], "optB88-vdW": [-0.01, 1.28, 0.5, 2.7, 4.3], "RPBE": [0.21, 1.73, -4.3, -1.2, 0.9], "log10_prefactor": 13.9}, {"step": "CoCp(CO)2* → CoCp(CO)2(g)", "rev-vdW-DF2": [2.57, 2.57, -8.3, -3.6, -0.3], "r²SCAN+rVV10": [2.7, 2.7, -9.7, -4.7, -1.3], "optB88-vdW": [2.45, 2.45, -7.0, -2.5, 0.6], "RPBE": [0.46, 0.46, 13.0, 13.1, 13.1], "log10_prefactor": 19.0}], "NH3*": [{"step": "NH3* → NH3(g)", "rev-vdW-DF2": [0.91, 0.91, 6.7, 8.2, 9.2], "r²SCAN+rVV10": [0.98, 0.98, 6.0, 7.6, 8.7], "optB88-vdW": [0.9, 0.9, 6.8, 8.2, 9.2], "RPBE": [0.41, 0.41, 12.1, 12.6, 12.9], "log10_prefactor": 16.2}, {"step": "NH3* + O* → NH2* + OH*", "rev-vdW-DF2": [0.24, 0.91, 4.0, 5.5, 6.6], "r²SCAN+rVV10": [-0.07, 0.7, 6.2, 7.4, 8.2], "optB88-vdW": [0.25, 0.9, 4.1, 5.6, 6.7], "RPBE": [0.37, 0.96, 3.4, 5.1, 6.2], "bonds_at_the_saddle": "N–H 2.04 Å, H–O 1.00 Å", "log10_prefactor": 13.5}, {"step": "NH3* + N* → NH2* + NH*", "rev-vdW-DF2": [-0.14, 1.05, 2.8, 4.5, 5.6], "r²SCAN+rVV10": [-0.57, 0.86, 4.8, 6.1, 7.0], "optB88-vdW": [-0.14, 1.05, 2.8, 4.5, 5.6], "RPBE": [-0.08, 1.07, 2.6, 4.3, 5.5], "bonds_at_the_saddle": "N–H 1.17 Å, N–H 1.54 Å", "log10_prefactor": 13.7}, {"step": "NH3* → NH2* + H*", "values": "as above"}], "(Cp)*": [{"step": "(Cp)* → CHCHCHCHCH*", "values": "as above"}, {"step": "(Cp)* → cyclo[CCHCHCHCH]* + H*", "rev-vdW-DF2": [0.62, 1.12, 3.0, 4.9, 6.2], "r²SCAN+rVV10": [0.69, 1.36, 0.4, 2.7, 4.4], "optB88-vdW": [0.66, 1.16, 2.5, 4.5, 5.8], "RPBE": [0.69, 1.21, 2.0, 4.0, 5.5], "bonds_at_the_saddle": "C–H 1.81 Å", "log10_prefactor": 14.7}], "CO*": [{"step": "CO* → CO(g)", "values": "as above"}, {"step": "CO* → C* + O*", "rev-vdW-DF2": [0.54, 2.28, -11.9, -7.7, -4.8], "r²SCAN+rVV10": [0.79, 2.39, -13.0, -8.7, -5.6], "optB88-vdW": [0.55, 2.31, -12.1, -7.9, -5.0], "RPBE": [0.97, 2.62, -15.5, -10.7, -7.3], "bonds_at_the_saddle": "C–O 1.80 Å", "log10_prefactor": 12.4}]}, "the_precursor_alone": {"about": "One dose and purge of the precursor on the clean face at 400 °C, in rev-vdW-DF2's simulation.", "gases_given_off_less_taken_up_per_nm2": {"CO(g)": 6.7, "H2(g)": 6.7, "CoCp(CO)2(g)": -3.4, "C2H2(g)": 0.14, "CpH(g)": 0.016}, "left_on_each_nm2": {"C*": 4.0, "CCHCC*": 3.1}, "one_of_its_routes": "CoCp(CO)2(g) → Co(s) + CCHCC* + 2 CO(g) + 2 H2(g) + C*", "steps": [{"step": "CoCp(CO)2(g) → CoCp(CO)2*", "values": "as above"}, {"step": "CoCp(CO)2* → CoCp(CO)* + CO*", "values": "as above"}, {"step": "CoCp(CO)* → Co(Cp)* + CO*", "values": "as above"}, {"step": "Co(Cp)* → Co* + (Cp)*", "values": "as above"}, {"step": "(Cp)* → CHCHCHCHCH*", "values": "as above"}, {"step": "CHCHCHCHCH* → CHCHCHCHC* + H*", "values": "as above"}, {"step": "CHCHCHCHC* → CHCHCCHC* + H*", "values": "as above"}, {"step": "CHCHCCHC* → CHCCHC* + CH*", "values": "as above"}, {"step": "CHCCHC* → CCHCC* + H*", "values": "as above"}, {"step": "CO* → CO(g)", "times": "2", "values": "as above"}, {"step": "CH* → C* + H*", "values": "as above"}, {"step": "2 H* → H2*, with no saddle by assumption", "times": "2", "values": "as above"}, {"step": "H2* → H2(g)", "times": "2", "values": "as above"}, {"step": "Co* → Co(s)", "values": "as above"}]}, "by_thermodynamics": {"about": "Each reactant's most favourable overall reaction by itself or with the film, whatever its rate, among the calculated solids and this network's gases, by rev-vdW-DF2's free energy at 300 °C.", "CoCp(CO)2": {"reaction": "CoCp(CO)2(g) → Co(s) + 19/4 C(s) + CO2(g) + 5/4 CH4(g)", "electronic energy, and free energy at 200, 300 and 400 °C with each gas at 1 bar, in eV": {"rev-vdW-DF2": [-3.09, -3.58, -3.67, -3.76], "r²SCAN+rVV10": [-3.39, -3.88, -3.97, -4.06], "optB88-vdW": [-3.12, -3.61, -3.7, -3.79], "RPBE": [-2.35, -2.84, -2.94, -3.02]}, "agreement": "The functionals agree on the sign at 300 °C, where they differ by up to 1.03 eV, or 29% of its mean size."}, "NH3": {"reaction": "NH3(g) → 3/2 H2(g) + 1/2 N2(g)", "electronic energy, and free energy at 200, 300 and 400 °C with each gas at 1 bar, in eV": {"rev-vdW-DF2": [0.84, -0.01, -0.12, -0.24], "r²SCAN+rVV10": [0.99, 0.14, 0.03, -0.09], "optB88-vdW": [0.77, -0.08, -0.19, -0.31], "RPBE": [0.8, -0.05, -0.16, -0.28]}, "agreement": "The functionals disagree on the sign at 300 °C, where they differ by up to 0.22 eV, or 176% of its mean size."}}, "decomposition_in_the_gas": {"method": "Single points in Gaussian bases in our DFT code, on PBE0-D3(BJ) structures, for the single steps that a search with the learned potential OrbMol-v2 found likeliest. Saddles have transition-state theory's rates, and bonds that break without one a ceiling, from rejoining at every collision. The rates are for 10 Pa of the vapour in 100 Pa of N2, and are forward ones alone, so less is lost where the products rejoin. Surfaces, chains and routes of several steps aren't counted, and can be far faster. Against 5 measured rates of silanes' and aluminium alkyls' eliminations at high pressure, the rates were off by a mean factor of 18.1 in ωB97M-V, 19.8 in PBE0-D3(BJ) and 86.0 in r²SCAN-D4. As free-energy barriers, in ωB97M-V, 8 differences between them of over 0.2 eV (0.68 on average) were 29% off, and 100% had the right sign. So ωB97M-V missed our pass mark (tenfold, with differences under 50% off and 85% right in sign). No transition metal's rate was checked, nor the slowing at low pressure. These rates aren't in the simulation.", "CoCp(CO)2": {"fastest_at_400_°C": "CoCp(CO)2 → CoCp(CO) + CO", "doubts": ["Some of these results are doubtful; see the notes after them."], "log10 of a ceiling on the calculated channels' forward rate per second at 200, 300 and 400 °C": {"ωB97M-V": [4.1, 5.4, 6.0], "PBE0-D3(BJ)": [2.8, 4.5, 5.5], "r²SCAN-D4": [-2.6, 1.0, 3.4], "ωB97M(2)": [-14.5, -8.8, -4.8], "CCSD(T)": [-1.1, 2.2, 4.2]}, "notes_on_the_results": {"doubts": ["The fastest channel, CoCp(CO)2 → CoCp(CO) + CO, needs a change of spin, so its real rate may be lower by many powers of ten.", "ωB97M-V's energy of CoCp(CO)2 → CoCp(CO) + CO is 66 kJ/mol below CCSD(T)'s 187 (both electronic), so the main value is unsure.", "The energy of CoCp(CO)2 → CoCp(CO) + CO by ωB97M(2) lies 108 kJ/mol outside the other functionals' 121 to 201 (all electronic). Either side may be wrong."]}}, "NH3": {"fastest_at_400_°C": "NH3 → NH2 + H", "log10 of a ceiling on the calculated channels' forward rate per second at 200, 300 and 400 °C": {"ωB97M-V": [-38.2, -29.6, -23.6], "PBE0-D3(BJ)": [-36.8, -28.6, -22.7], "r²SCAN-D4": [-36.3, -28.1, -22.3], "ωB97M(2)": [-38.4, -29.8, -23.8], "CCSD(T)": [-37.9, -29.4, -23.5]}}}}, "simulated_growth": {"about": "Simulated every 25 °C. Growth is the metal's atoms a nm² in the last cycle, and counts from 0.15. It's unlimited, as in chemical vapour deposition, if it's over 30 or if a dose of the precursor by itself still deposits over a quarter as much after 200 to 1,900 s of it, on the shared steps, which lack any traps or routes that this cycle's add. That deposit may then still be changing, by tenfold or more. What one reactant deposits otherwise is named at about that share, and etching is a net loss of the metal. Such rates assume an endless supply of gas. Self-limited growth needn't be saturated, since the cycle may clear the residues that stop a reactant by itself. A window is where growth is self-limited, the metal's share of the deposit is within 9 at.% of the film's, the precursor doesn't go on depositing with its residues, and no foreign solid is named. One is named only if it's favoured at the end of every dose (in unlimited growth, of the precursor's), among the elements and the incomplete set of compounds, nearly all binary, that were calculated. The face also has to hold over one atom a nm² of each of its foreign elements, even if only in whole ligands, so a solid may be favoured within a window too. Of several, the one that gains most for each of its atoms is named, though another may be more stable. Where the cycles swing, and no solid passes that test in all of them, one that passes it in over half of them is named. All four functionals put every checked deposition from a halide, a carbonyl or RuO4 too far uphill, by about half of its enthalpy's mean size, so a lack of growth, or etching, may be false even where they agree.", "doubt": "With no Hubbard U, rev-vdW-DF2 forms CoO from its elements with a static energy of -1.58 eV, 32% less in size than r²SCAN+rVV10's -2.33, so it may miss an oxide. The precursor's carbon has no sink in the model's main runs, so any that stays shuts the face, and limits the growth by assumption. A lack of deposition by the precursor alone, or a window's upper end, is therefore no sign that it's stable. In the other limit, if its carbon can also become graphite with no barrier, which may be too easy, the precursor alone first goes on depositing at 225 °C in rev-vdW-DF2. Only bare C atoms and chains become graphite, so any other fragments can jam the face, and delay that by over 100 K. Near or below the simulated amounts of C*, DFT's layers rebuild the face or react, so their saturation is unsure, and a real face may go on reacting.", "rev-vdW-DF2": {"outcomes": {"50 to 275 °C": "no growth of Co, with solid C favoured", "300 to 425 °C": "self-limited growth, with solid C favoured", "450 to 650 °C": "self-limited growth"}, "°C": [100, 150, 200, 250, 300, 350, 400], "Co in a cycle": [0, 0, 0, 0, 0.34, 2.6, 3.3], "Co from the precursor alone, with no sink for its carbon": [0, 0, 0, 0, 0, 0, 0], "Co from the precursor alone, if its residues can form solids, and its carbon graphite, with no barrier": [0, 0, 0.018, 4.1, 6.5, 16, 150], "C left in broken ligands by its first dose": [9.5, 17, 17, 17, 16, 16, 16], "at_275_°C_where_the_cycles_give_no_growth": {"left_on_each_nm2": {"N*": 7.0, "CCHCC*": 3.8, "C*": 1.7}, "most_limiting_step": "C* + N* → CN*, in the dose and purge of NH3. Its barrier on the bare face is 1.63 eV. Made ten times faster both ways, it raises the growth a few cycles later from 0.00078 to 0.0072, the most of 22 tried that pile up no residue. Over the last 20 of 200 more cycles the mean growth is 0.0042 with that haste, and 0.00069 without."}}, "r²SCAN+rVV10": {"outcomes": {"50 to 150 °C": "no growth of Co, with solid C favoured", "175 to 225 °C": "self-limited growth, with solid C favoured", "250 to 350 °C": "no growth of Co, with solid C favoured", "375 to 400 °C": "self-limited growth, with solid C favoured", "425 to 650 °C": "self-limited growth"}, "°C": [100, 150, 200, 250, 300, 350, 400], "Co in a cycle": [0, 0.076, 0.29, 0.011, 0.011, 0.02, 3.7], "Co from the precursor alone, with no sink for its carbon": [0, 0, 0, 0, 0, 0, 0], "Co from the precursor alone, if its residues can form solids, and its carbon graphite, with no barrier": [0, 0, 0, 0.029, 6.4, 10, 55], "still_changing_in_the_last_cycle": "225 °C", "earlier_cycles_that_did_grow_where_the_last_doesn't,_if_ten_or_more": {"75 °C": 26, "250 °C": 11}, "C left in broken ligands by its first dose": [11, 18, 18, 18, 17, 17, 17], "at_150_°C_where_the_cycles_give_no_growth": {"left_on_each_nm2": {"NH*": 9.0, "CCHCHCHC*": 3.5, "N*": 0.38, "H*": 0.19}, "most_limiting_step": "(Cp)* + H* → CpH*, in the dose and purge of CoCp(CO)2. Its barrier on the bare face is 0.91 eV. Made ten times faster both ways, it raises the growth a few cycles later from 0.076 to 0.18, the most of 12 tried that pile up no residue. Over the last 20 of 200 more cycles the mean growth is 0.18 with that haste, and 0.076 without."}}, "optB88-vdW": {"outcomes": {"50 to 275 °C": "no growth of Co, with solid C favoured", "300 to 350 °C": "self-limited growth, with solid C favoured", "375 to 650 °C": "self-limited growth"}, "°C": [100, 150, 200, 250, 300, 350, 400], "Co in a cycle": [0, 0, 0, 0, 0.41, 2.8, 3.4], "Co from the precursor alone, with no sink for its carbon": [0, 0, 0, 0, 0, 0, 0], "Co from the precursor alone, if its residues can form solids, and its carbon graphite, with no barrier": [0, 0, 0, 0.14, 4.4, 17, 150], "C left in broken ligands by its first dose": [10, 17, 17, 17, 17, 16, 16], "at_275_°C_where_the_cycles_give_no_growth": {"left_on_each_nm2": {"N*": 7.2, "CCHCC*": 4.0, "C*": 1.1}, "most_limiting_step": "C* + N* → CN*, in the dose and purge of NH3. Its barrier on the bare face is 1.64 eV. Made ten times faster both ways, it raises the growth a few cycles later from 0.0022 to 0.091, the most of 32 tried that pile up no residue. Over the last 20 of 200 more cycles the mean growth is 0.2 with that haste, and 0.0021 without."}}, "RPBE": {"outcomes": {"50 °C": "no growth of Co", "75 to 525 °C": "no growth of Co, with solid C favoured", "550 to 650 °C": "self-limited growth, with solid C favoured"}, "°C": [100, 150, 200, 250, 300, 350, 400], "Co in a cycle": [0.0097, 0.011, 0.011, 0, 0.0063, 0.024, 0.035], "Co from the precursor alone, with no sink for its carbon": [0, 0.023, 0.014, 0.015, 0, 0, 0], "Co from the precursor alone, if its residues can form solids, and its carbon graphite, with no barrier": [0, 0.023, 0.014, 0.079, 0.82, 3.6, 32], "C left in broken ligands by its first dose": [0.02, 1.2, 10, 8.2, 7.4, 8.8, 9.8], "at_400_°C_where_the_cycles_give_no_growth": {"left_on_each_nm2": {"C*": 2.9, "CCHCC*": 2.7, "C2*": 0.59}, "most_limiting_step": "CoCp(CO)2* → CoCp(CO)* + CO*, in the dose and purge of CoCp(CO)2. Its barrier on the bare face is 0.12 eV. Made ten times faster both ways, it raises the growth a few cycles later from 0.035 to 0.14, the most of 23 tried that pile up no residue. Over the last 20 of 200 more cycles the mean growth is 0.12 with that haste, and 0.035 without."}}, "rev-vdW-DF2, if every adsorbate crowds every other": {"50 to 625 °C": "no growth of Co, with solid C favoured", "650 °C": "self-limited growth"}}, "one_simulated_cycle": {"about": "Cycle 21 of rev-vdW-DF2's simulation at 350 °C, on each nm². Only the largest amounts are given.", "doses": [{"dose": "CoCp(CO)2", "gases_given_off_less_taken_up": {"CO(g)": 5.2, "H2(g)": 3.4, "HCN(g)": 3.1, "CoCp(CO)2(g)": -2.6, "C2H2(g)": 0.13, "CpH(g)": 0.033, "N2(g)": 0.0067}, "left_after_its_purge": {"C*": 5.6, "N*": 4.7, "CCHCC*": 2.6}}, {"dose": "NH3", "gases_given_off_less_taken_up": {"H2(g)": 21, "NH3(g)": -16, "HCN(g)": 9.5, "N2(g)": 1.7}, "left_after_its_purge": {"N*": 4.7, "C*": 3.4, "CN*": 3.1}}]}, "simulated_window_up_to_400_°C": {"rev-vdW-DF2": "none", "r²SCAN+rVV10": "none", "optB88-vdW": "375 to 400 °C", "RPBE": "none", "agreement": "The functionals disagree on whether there is one.", "rev-vdW-DF2, if every adsorbate crowds every other": "none", "what the precursor's own deposition leaves of each window if its carbon can also become graphite with no barrier": {"optB88-vdW": "none"}, "self-limited growth, without the window's other conditions": {"rev-vdW-DF2": "300 to 400 °C", "r²SCAN+rVV10": "175 to 225 and 375 to 400 °C", "optB88-vdW": "300 to 400 °C", "RPBE": "none"}}}